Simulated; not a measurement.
{"subject": "Segregation of Cl in place of Sc to the Σ11 (113)[1-10] symmetric tilt boundary of Al3Sc (L12)", "series": ["Guests in place of Sc at the Σ11 (113)[1-10] symmetric tilt boundary of Al3Sc (L12), in which the guest changes", "Cl in place of Sc at the grain boundaries of Al3Sc (L12), in which the boundary changes"], "method": "Plane-wave PAW r²SCAN, at a cutoff of 360 eV, with no spin–orbit coupling, zero-point energy or entropy. The periodic cell has 176 sites and one guest for every 1.11 nm² of the boundary, 10.0 Å from its images. Its size is fixed, and its second boundary, whose atoms are held, is 13.8 Å away. The learned potential PET-MAD proposed forms at the boundary from 34 starts. r²SCAN relaxed 4 of those forms, mostly the likeliest to be lowest. The perfect crystal, in a cell of 108 sites, was searched likewise. Throughout, the perfect crystal included, the guest replaces one Sc atom. It may prefer another sort of site, which isn't compared here. A guest beside a vacancy wasn't tried, and a large one may lie lower there. Relaxations ran to 0.015 eV/Å, looser than the program's default, on 4 k-points with a Gaussian smearing of 0.25 eV. Each energy is a single point on 18 k-points, at a smearing of 0.15 eV, with a search for lower electronic states, extrapolated to no smearing. In those the program solves a few k-points and interpolates to the rest, which isn't its default, and the search's trials take a coarser mesh. The other cells' meshes are about as dense. The other methods are such single points on r²SCAN's lowest structures, scaled to their own volume of Al3Sc: PBEsol (390 eV, lengths × 0.9961) and RPBE (390 eV, lengths × 1.0128). Neighbours are an element's atoms up to 1.25 times as far as its nearest. A segregation energy is a form's energy less that of the guest's lowest form in the perfect crystal, so a negative one means that the boundary binds it. Whether the guest would dissolve or precipitate isn't tested.", "known_errors": "In our tests on 6 cases in conducting compounds, twice the area moved the lowest segregation energy by 0.03 eV on average (3% of the mean size, and at most 0.05 eV), and the change in the work of separation by 0.02 eV on average (2% of the mean size, and at most 0.03 eV). Harder searches on other potentials found a form over 0.05 eV lower, in the bulk or at the boundary, in 1 of 20 random cases, and on the faces in 1 of 20. The wider cells were of NiAl, RuAl and TiN, the searches were in those, ZrN and TaN, and neither had a silicide or an antisite.", "lab_check": "Too few measurements could be compared to pass or fail our segregation energies in conducting compounds. Against the only one, a loosely measured free energy in NiAl, r²SCAN bound the guest too strongly, by 438% of the measured size.", "clean_boundary": {"method": "r²SCAN", "crystal": "L12", "sigma": 11, "disorientation_deg": 50.48, "energy_J_m2": 0.538, "excess_volume_A": 0.29, "work_of_separation_J_m2": 2.57, "roomiest_hole_radius_A": 2.23, "roomiest_hole_radius_in_the_bulk_A": 2.04, "repeat_in_coincidence_cells": 1, "found_by": "A search of 1,468 trials on interatomic potentials, ranked by the learned PET-MAD, varied the grains' slide, the boundary's number of atoms and its repeat, at the crystal's composition. r²SCAN relaxed the lowest candidates, and this is the lowest of those that ended soundly, or the simplest that ties with it."}, "in_the_perfect_crystal": [{"form": "in place of Sc", "r²SCAN": {"site_without_the_guest": {"neighbours": "12 Al at a mean 2.89 Å", "Voronoi_volume_A3": 17.1}, "guest_to_neighbours_A": {"Al": [2.85, 2.85, 2.85, 2.85, 2.86, 2.86, 2.86, 2.86, 2.86, 2.86, 2.86, 2.86]}, "guest_Voronoi_volume_A3": 16.5, "largest_move_of_the_host_A": 0.04, "guest_Bader_charge_e": -1.07}}], "at_the_boundary": [{"form": "in place of Sc, 1.5 Å from the plane", "such_places_per_nm2": 3.61, "r²SCAN": {"site_without_the_guest": {"neighbours": "10 Al at a mean 2.91 Å and 1 Sc at a mean 2.94 Å", "Voronoi_volume_A3": 18.3}, "guest_off_that_site_A": 0.52, "guest_to_neighbours_A": {"Sc": [2.38], "Al": [2.87, 2.89, 2.93, 2.95, 2.97, 3.0, 3.06, 3.06, 3.19, 3.19]}, "guest_Voronoi_volume_A3": 18.5, "largest_move_of_the_host_A": 0.21, "guest_Bader_charge_e": -0.96, "segregation_energy_eV": -1.71}}, {"form": "off its site, on the plane, with one Sc site (the roomiest) left empty 1.8 Å away", "such_places_per_nm2": 1.81, "r²SCAN": {"site_without_the_guest": {"neighbours": "12 Al at a mean 2.95 Å", "Voronoi_volume_A3": 18.6}, "guest_off_that_site_A": 1.81, "guest_to_neighbours_A": {"Al": [2.36, 2.36, 2.66], "Sc": [2.61, 2.62]}, "guest_Voronoi_volume_A3": 18.4, "largest_move_of_the_host_A": 0.34, "guest_Bader_charge_e": -1.22, "segregation_energy_eV": -0.4}}, {"form": "in place of Sc, 1.6 Å from the plane", "such_places_per_nm2": 3.61, "r²SCAN": {"site_without_the_guest": {"neighbours": "12 Al at a mean 2.90 Å", "Voronoi_volume_A3": 17.3}, "guest_off_that_site_A": 1.07, "guest_to_neighbours_A": {"Al": [2.39, 2.39, 2.47, 2.9, 2.92]}, "guest_Voronoi_volume_A3": 18.0, "largest_move_of_the_host_A": 0.29, "guest_Bader_charge_e": -1.17, "segregation_energy_eV": -0.19}}, {"form": "in place of Sc, 3.8 Å from the plane (the tightest site)", "such_places_per_nm2": 3.61, "r²SCAN": {"site_without_the_guest": {"neighbours": "12 Al at a mean 2.89 Å", "Voronoi_volume_A3": 17.1}, "guest_to_neighbours_A": {"Al": [2.81, 2.82, 2.82, 2.84, 2.85, 2.85, 2.85, 2.85, 2.86, 2.88, 2.9, 2.92]}, "guest_Voronoi_volume_A3": 16.5, "largest_move_of_the_host_A": 0.06, "guest_Bader_charge_e": -1.07, "segregation_energy_eV": 0.42}}], "lowest_form": {"segregation_energy_eV": {"r²SCAN": -1.71, "PBEsol": -1.45, "RPBE": -1.42}, "agreement": "The methods agree on the sign. In r²SCAN, PBEsol and RPBE the boundary binds the guest. They span 0.29 eV, or 17% of the largest."}, "cohesion": {"method": "The cell is parted at the weakest cut that was found for the clean boundary (others may be as weak) by 13 Å of vacuum, with a dipole correction, and relaxed. The change in the work of separation is the guest's energy on the faces less that in its lowest form at the boundary (Rice and Wang's measure), so a positive one strengthens it and a negative one embrittles it. This is ideal brittle parting, with no plasticity, and it matters only as far as the guest gathers there. r²SCAN relaxed 4 of the potential's forms on the faces.", "lab_check": "Too few measurements could be compared to pass or fail our changes to cohesion in conducting compounds. r²SCAN had the right sign for 0 of 2 guests that mechanical tests find to strengthen NiAl's boundaries, or for 2 of 2 with the guest left where the cut finds it. No other compound was checked.", "doubts": ["Some of these results are doubtful; see the notes after them."], "with_the_guest_in_its_lowest_form_on_or_just_under_either_face": {"form": "1.9 Å beyond the outermost plane of a face that ends in Al and Sc, with one Sc site left empty on the other face", "r²SCAN": {"site_without_the_guest": {"neighbours": "7 Al at a mean 2.88 Å"}, "guest_to_neighbours_A": {"Al": [2.39], "Sc": [2.49]}, "largest_move_of_the_host_A": 0.13, "guest_Bader_charge_e": -0.84, "change_in_work_function_eV": 0.23, "segregation_energy_eV": -4.41}, "change_in_work_of_separation_eV_per_guest": {"r²SCAN": -2.7, "PBEsol": -2.31, "RPBE": -2.53}, "at_this_coverage": {"r²SCAN": {"J_m2": -0.39, "percent_of_the_clean_work": -15.2}}, "agreement": "The methods agree on the sign. In r²SCAN, PBEsol and RPBE it lowers the work of this parting, which may not be the easiest. They span 0.39 eV, or 14% of the largest."}, "with_the_guest_left_where_that_cut_finds_it": "the same form", "notes_on_the_results": {"doubts": ["A form on the faces that relaxed about 0.2 eV lower isn't counted, since in it the guest and another defect lie apart."]}}, "structure": {"about": "The lowest form at the boundary, relaxed in r²SCAN, in Å, from the guest outwards. The boundary is normal to z.", "cell": [[11.559, 0.0, 0.0], [-2.89, 9.584, 0.0], [0.0, 0.0, 27.679]], "atoms": "Cl 0.00 0.00 0.00; Sc -0.01 0.04 2.38; Al -2.83 0.05 -0.44; Al 2.86 0.05 -0.43; Al 1.58 -2.27 0.96; Al -1.58 -2.30 0.96; Al 0.00 -2.53 -1.56; Al 0.01 2.84 0.95; Al 1.42 2.22 -1.56; Al -1.42 2.21 -1.57; Al -1.42 -0.39 -2.83; Al 1.42 -0.39 -2.83; Al 2.92 0.05 2.30; Al -2.93 0.05 2.30; Sc -2.92 2.64 0.95; Sc 2.92 2.66 0.96; Sc -2.91 -2.56 -1.67; Sc 2.91 -2.57 -1.67; Al 0.00 -2.59 3.46; Al 1.44 2.25 3.47; Al -1.45 2.25 3.48; Sc 0.00 1.80 -4.09; Al 4.33 -2.08 0.95; Al -4.33 -2.09 0.95; Al 1.43 -4.72 -0.42; Al -1.45 -4.73 -0.42; Al 1.45 -0.39 4.79; Al -1.45 -0.40 4.79; Al -4.32 2.26 -1.60; Al 4.33 2.26 -1.59; Al -4.32 -0.39 -2.89; Al 4.33 -0.39 -2.89; Al 0.00 4.39 -2.85; Sc 2.89 -2.53 3.58; Sc -2.90 -2.55 3.57; Al -1.44 -3.00 -4.10; Al 1.45 -3.00 -4.10; Al 2.88 1.78 -4.08; Al -2.88 1.78 -4.09; Al 0.00 -0.81 -5.33; Al 1.47 -4.72 2.31; Al -1.48 -4.75 2.31; Sc -5.77 0.06 -0.51; Al -4.33 2.25 3.51; Sc -2.89 4.41 -2.89; Al 4.33 2.26 3.51; Sc 2.89 4.42 -2.88; Sc -2.89 -0.83 -5.35; Sc 2.89 -0.83 -5.35; Sc 0.00 1.80 5.98; Sc -5.78 0.05 2.44; Al -4.32 -4.71 -0.40; Al 4.34 -4.69 -0.40; Al -5.78 2.73 0.94; Al 0.00 4.40 4.75; Al 4.33 -0.39 4.81; Al -4.33 -0.39 4.81; Al 5.78 -2.58 -1.61; Al -4.33 -3.00 -4.12; Al 4.34 -3.00 -4.12; Al 4.32 -4.67 2.30; Al -4.33 -4.70 2.31; Al 1.45 3.96 -5.34; Al -1.44 3.96 -5.34; Al -1.44 1.35 -6.57; Al 1.45 1.35 -6.57; Al 1.44 -3.00 6.02; Al -1.45 -3.01 6.02; Al -2.89 1.79 6.00; Al 2.89 1.79 6.00; Sc 2.88 4.40 4.78; Sc -2.89 4.41 4.77; Al 5.78 -2.60 3.52; Sc -5.78 1.79 -4.08; Al 0.00 -0.82 7.25; Sc 0.00 -3.43 -6.56; Al -5.77 4.40 -2.86; Sc 2.89 -0.83 7.26; Sc -2.89 -0.83 7.26; Al 5.78 -0.82 -5.35; Al 4.34 3.96 -5.35; Al -4.34 3.96 -5.35; Al -2.89 -3.45 -6.57; Al 2.89 -3.44 -6.57; Al -4.33 1.36 -6.57; Al 4.34 1.36 -6.57; Al 4.34 -3.01 6.02; Al -4.34 -3.01 6.02; Al -1.44 -1.26 -7.81; Al 1.45 -1.26 -7.81; Al -1.45 3.96 7.25; Al 1.44 3.96 7.25; Sc -5.78 1.79 5.99; Sc 0.00 3.52 -7.84; Al -5.78 4.40 4.77; Al -1.44 1.36 8.48; Al 1.44 1.35 8.48; Al 4.33 -1.26 -7.81; Al -4.33 -1.26 -7.81; Al -2.89 3.53 -7.83; Al 2.89 3.53 -7.83; Al 0.00 0.91 -9.07; Sc 0.00 -3.44 8.48; Al 5.78 -0.82 7.27; Al -4.34 3.96 7.25; Al 4.33 3.96 7.26; Sc 5.78 -3.44 -6.58; Sc -2.89 0.91 -9.05; Sc 2.89 0.91 -9.05; Al 2.89 -3.45 8.48; Al -2.89 -3.45 8.48; Al -4.33 1.36 8.49; Al 4.33 1.36 8.49; Al 1.45 -1.26 9.72; Al -1.45 -1.26 9.72; Al 1.44 -3.88 -9.03; Al -1.44 -3.87 -9.03; Sc -5.78 3.52 -7.85; Sc 0.00 3.52 9.75; Sc 0.00 -1.72 -10.27; Al 4.33 -1.26 9.72; Al -4.33 -1.26 9.72; Al -4.34 -3.88 -9.03; Al 4.34 -3.88 -9.03; Al -2.89 3.53 9.74; Al 2.89 3.53 9.74; Al -5.78 0.91 -9.07; Sc 5.78 -3.44 8.49; Al 2.89 -1.67 -10.32; Al -2.89 -1.67 -10.32; Al -1.45 3.05 -10.33; Al 1.45 3.05 -10.33; Al 0.00 0.91 10.98; Sc -2.89 0.91 10.96; Sc 2.89 0.91 10.96; Al -4.33 3.05 -10.33; Al 4.33 3.05 -10.33; Al -1.43 0.44 -11.53; Al 1.44 0.44 -11.53; Al -1.44 -3.88 10.94; Al 1.44 -3.88 10.94; Sc -5.78 3.52 9.75; Sc 5.78 -1.72 -10.27; Al 0.00 -4.32 -11.50; Sc 0.00 -1.73 12.18; Al -4.34 0.44 -11.53; Al 4.35 0.44 -11.53; Al 4.34 -3.88 10.94; Al -4.34 -3.88 10.94; Al -5.78 0.91 10.99; Sc -2.89 -4.32 -11.41; Sc 2.89 -4.32 -11.41; Al 2.89 -1.67 12.24; Al -2.89 -1.67 12.24; Al 1.45 3.05 12.24; Al -1.45 3.05 12.24; Al 0.00 2.57 -12.88; Al -1.41 -2.16 -12.88; Al 1.41 -2.16 -12.88; Al -4.33 3.05 12.24; Al 4.33 3.05 12.24; Sc -2.89 2.70 -12.88; Sc 2.89 2.70 -12.88; Al -1.43 0.44 13.44; Al 1.44 0.44 13.44; Al 5.78 -4.32 -11.50; Sc 5.78 -1.73 12.18; Al -4.37 -2.16 -12.88; Al 4.37 -2.16 -12.88; Al 0.00 -4.32 13.41; Al -4.34 0.44 13.44; Al 4.35 0.44 13.44; Sc -2.89 -4.32 13.32; Sc 2.89 -4.32 13.32; Al -5.78 2.57 -12.88; Al 5.78 -4.32 13.41"}, "run_times": ["relaxations with the learned potential PET-MAD, which propose the guest's sites, 3 runs (108 to 176 atoms): 104 to 260 s each on 16 vCPUs (AMD EPYC, Intel Xeon).", "r²SCAN relaxation, 14 runs (108 to 176 atoms): 44 to 641 s each on 8 vCPUs (AMD EPYC, Intel Xeon).", "r²SCAN single point, with a search for lower electronic states, in the DFT code, 2 runs (108 atoms): 188 to 219 s each on 8 vCPUs (AMD EPYC).", "PBEsol stresses of the perfect crystal, for its lattice, in the DFT code (4 atoms): 5 s on 16 vCPUs (AMD EPYC).", "PBEsol single point, with a search for lower electronic states, in the DFT code, 2 runs (108 atoms): 96 to 98 s each on 8 vCPUs (AMD EPYC).", "RPBE stresses of the perfect crystal, for its lattice, in the DFT code (4 atoms): 5 s on 16 vCPUs (AMD EPYC).", "RPBE single point, with a search for lower electronic states, in the DFT code, 2 runs (108 atoms): 78 to 106 s each on 8 vCPUs (AMD EPYC).", "r²SCAN single point, with a search for lower electronic states, in the DFT code, 5 runs (176 atoms): 898 to 1,816 s each on 16 vCPUs (AMD EPYC, Intel Xeon).", "PBEsol single point, with a search for lower electronic states, in the DFT code, 4 runs (176 atoms): 18 to 27 s each on one H200.", "RPBE single point, with a search for lower electronic states, in the DFT code, 4 runs (176 atoms): 20 to 28 s each on one H200.", "r²SCAN single point, with a search for lower electronic states, in the DFT code, 2 runs (176 atoms): 42 to 43 s each on one H200."]}